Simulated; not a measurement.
{"series": "Ions by the loss of NMe2 from SnMe₄₋ₙ(NMe2)ₙ, in the gas", "what_changes": "the number of Me ligands that NMe2 replaces, n", "about": "These values are gathered from the members' own records, and the series may have further members that aren't given here. A pair of members is compared in the methods that have both. The methods disagree on it if two put it in opposite orders, each by more than any stated margin, and it's otherwise too close to tell if one is within that margin. Signs are counted likewise. A percentage is null where the mean size is within the margin. Agreement between methods doesn't show that they're right.", "quantities": [{"quantity": "the threshold at 0 K of dissociative attachment, with the electron on what is lost, in eV", "methods_and_checks": ["A threshold is the least energy that an electron has to bring for the parts at rest, with no barrier or resonance calculated, and a negative one means that the step gives out energy. Single points in PySCF, in a triple-zeta basis with diffuse functions (quadruple zeta for CCSD(T)), on ωB97X-D3(BJ) structures, with a shared spin–orbit shift and, unless the value is vertical, zero-point energy. A member may never have been made. Each ion has the lowest form that any start reached. Other isomers weren't searched for, and may lie lower. Thresholds of attachment aren't checked against measurements."], "members": [{"member": "e⁻ + SnMe3(NMe2) → SnMe3 + NMe2⁻", "ωB97M-V": 2.24, "PBE0-D3(BJ)": 2.17, "r²SCAN-D4": 2.02, "B2GP-PLYP-D3(BJ)": 2.29, "CCSD(T)": 2.32}, {"member": "e⁻ + SnMe(NMe2)3 → SnMe(NMe2)2 + NMe2⁻", "ωB97M-V": 2.08, "PBE0-D3(BJ)": 1.94, "r²SCAN-D4": 1.69, "B2GP-PLYP-D3(BJ)": 2.08}, {"member": "e⁻ + Sn(NMe2)4 → Sn(NMe2)3 + NMe2⁻", "ωB97M-V": 1.96, "PBE0-D3(BJ)": 1.77, "r²SCAN-D4": 1.47, "B2GP-PLYP-D3(BJ)": 1.93}], "agreement": {"margin": 0.05, "all methods": {"on_each_member's_sign": {"agree": 3, "disagree": 0}, "on_each_pair's_order": {"agree": 3, "disagree": 0}}, "PBE0-D3(BJ) against ωB97M-V": {"on_each_member's_sign": {"agree": 3, "disagree": 0}, "on_each_pair's_order": {"agree": 3, "disagree": 0}, "mean_difference": -0.133, "mean_absolute_difference_as_percent_of_the_mean_size": 6.4, "mean_absolute_difference_in_changes_between_members_as_percent_of_their_mean_size": 42.9}, "r²SCAN-D4 against ωB97M-V": {"on_each_member's_sign": {"agree": 3, "disagree": 0}, "on_each_pair's_order": {"agree": 3, "disagree": 0}, "mean_difference": -0.367, "mean_absolute_difference_as_percent_of_the_mean_size": 17.5, "mean_absolute_difference_in_changes_between_members_as_percent_of_their_mean_size": 96.4}, "B2GP-PLYP-D3(BJ) against ωB97M-V": {"on_each_member's_sign": {"agree": 3, "disagree": 0}, "on_each_pair's_order": {"agree": 3, "disagree": 0}, "mean_difference": 0.00667, "mean_absolute_difference_as_percent_of_the_mean_size": 1.3, "mean_absolute_difference_in_changes_between_members_as_percent_of_their_mean_size": 28.6}}}, {"quantity": "the threshold at 0 K of dissociative ionisation, in eV", "methods_and_checks": ["A threshold is the least energy that an electron has to bring for the parts at rest, with no barrier or resonance calculated, and a negative one means that the step gives out energy. Single points in PySCF, in a triple-zeta basis with diffuse functions (quadruple zeta for CCSD(T)), on ωB97X-D3(BJ) structures, with a shared spin–orbit shift and, unless the value is vertical, zero-point energy. A member may never have been made. Each ion has the lowest form that any start reached. Other isomers weren't searched for, and may lie lower. The check that follows covers only the members that are marked as within it. On 16 measured thresholds of dissociative ionisation (of halomethanes, three hydrides and three carbonyls), ωB97M-V is off by a mean of 0.25 eV (2.1%), which passes the limit of 3% that was set beforehand, as do its trends."], "members": [{"member": "e⁻ + SnMe3(NMe2) → SnMe3⁺ + NMe2 + 2 e⁻", "ωB97M-V": 9.01, "PBE0-D3(BJ)": 8.86, "r²SCAN-D4": 8.82, "B2GP-PLYP-D3(BJ)": 9.04, "CCSD(T)": 9.19}, {"member": "e⁻ + SnMe(NMe2)3 → SnMe(NMe2)2⁺ + NMe2 + 2 e⁻", "ωB97M-V": 8.61, "PBE0-D3(BJ)": 8.42, "r²SCAN-D4": 8.3, "B2GP-PLYP-D3(BJ)": 8.53}, {"member": "e⁻ + Sn(NMe2)4 → Sn(NMe2)3⁺ + NMe2 + 2 e⁻", "ωB97M-V": 8.7, "PBE0-D3(BJ)": 8.5, "r²SCAN-D4": 8.39, "B2GP-PLYP-D3(BJ)": 8.62}], "agreement": {"margin": 0.05, "all methods": {"on_each_member's_sign": {"agree": 3, "disagree": 0}, "on_each_pair's_order": {"agree": 3, "disagree": 0}}, "PBE0-D3(BJ) against ωB97M-V": {"on_each_member's_sign": {"agree": 3, "disagree": 0}, "on_each_pair's_order": {"agree": 3, "disagree": 0}, "mean_difference": -0.18, "mean_absolute_difference_as_percent_of_the_mean_size": 2.1, "mean_absolute_difference_in_changes_between_members_as_percent_of_their_mean_size": 12.5}, "r²SCAN-D4 against ωB97M-V": {"on_each_member's_sign": {"agree": 3, "disagree": 0}, "on_each_pair's_order": {"agree": 3, "disagree": 0}, "mean_difference": -0.27, "mean_absolute_difference_as_percent_of_the_mean_size": 3.1, "mean_absolute_difference_in_changes_between_members_as_percent_of_their_mean_size": 30.0}, "B2GP-PLYP-D3(BJ) against ωB97M-V": {"on_each_member's_sign": {"agree": 3, "disagree": 0}, "on_each_pair's_order": {"agree": 3, "disagree": 0}, "mean_difference": -0.0433, "mean_absolute_difference_as_percent_of_the_mean_size": 0.7, "mean_absolute_difference_in_changes_between_members_as_percent_of_their_mean_size": 27.5}}}, {"quantity": "the threshold at 0 K of dissociative attachment, with the electron on what remains, in eV", "methods_and_checks": ["A threshold is the least energy that an electron has to bring for the parts at rest, with no barrier or resonance calculated, and a negative one means that the step gives out energy. Single points in PySCF, in a triple-zeta basis with diffuse functions (quadruple zeta for CCSD(T)), on ωB97X-D3(BJ) structures, with a shared spin–orbit shift and, unless the value is vertical, zero-point energy. A member may never have been made. Each ion has the lowest form that any start reached. Other isomers weren't searched for, and may lie lower. Thresholds of attachment aren't checked against measurements."], "members": [{"member": "e⁻ + SnMe3(NMe2) → SnMe3⁻ + NMe2", "ωB97M-V": 1.15, "PBE0-D3(BJ)": 1.09, "r²SCAN-D4": 0.91, "B2GP-PLYP-D3(BJ)": 1.18, "CCSD(T)": 1.2}, {"member": "e⁻ + SnMe(NMe2)3 → SnMe(NMe2)2⁻ + NMe2", "ωB97M-V": 0.55, "PBE0-D3(BJ)": 0.5, "r²SCAN-D4": 0.28, "B2GP-PLYP-D3(BJ)": 0.61}, {"member": "e⁻ + Sn(NMe2)4 → Sn(NMe2)3⁻ + NMe2", "ωB97M-V": 0.12, "PBE0-D3(BJ)": 0.05, "r²SCAN-D4": -0.19, "B2GP-PLYP-D3(BJ)": 0.18}], "agreement": {"margin": 0.05, "all methods": {"on_each_member's_sign": {"agree": 2, "disagree": 1}, "on_each_pair's_order": {"agree": 3, "disagree": 0}}, "PBE0-D3(BJ) against ωB97M-V": {"on_each_member's_sign": {"agree": 2, "disagree": 0, "too_close_to_tell": 1}, "on_each_pair's_order": {"agree": 3, "disagree": 0}, "mean_difference": -0.06, "mean_absolute_difference_as_percent_of_the_mean_size": 9.9, "mean_absolute_difference_in_changes_between_members_as_percent_of_their_mean_size": 1.9}, "r²SCAN-D4 against ωB97M-V": {"on_each_member's_sign": {"agree": 2, "disagree": 1}, "on_each_pair's_order": {"agree": 3, "disagree": 0}, "mean_difference": -0.273, "mean_absolute_difference_as_percent_of_the_mean_size": 45.1, "mean_absolute_difference_in_changes_between_members_as_percent_of_their_mean_size": 6.8}, "B2GP-PLYP-D3(BJ) against ωB97M-V": {"on_each_member's_sign": {"agree": 3, "disagree": 0}, "on_each_pair's_order": {"agree": 3, "disagree": 0}, "mean_difference": 0.05, "mean_absolute_difference_as_percent_of_the_mean_size": 8.2, "mean_absolute_difference_in_changes_between_members_as_percent_of_their_mean_size": 2.9}}}]}